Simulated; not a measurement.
{"formula": "C13H11NNiO6", "space_group": "P-1", "property": "refractive index and optical absorption", "method": {"name": "r²SCAN+rVV10 by independent particles, moved to HSE06's gap, without excitons, local fields, phonons or spin–orbit coupling", "program": "dft", "known_error": "We have no test on magnets, and in our tests on 54 other crystals with direct gaps over 1.2 eV, it missed the refractive index measured below the gap by 3% on average."}, "notes": ["In a magnet one shift for all transitions is crude, and those within an ion's own shell, which colour many such crystals, are missing. Local fields would lower the index and the absorption most for light polarised perpendicular to its layers. In our tests on four layered semiconductors, that index less the one within the layers was 0.2 to 0.6 too high, so a large birefringence may be half the real one, and a small one many times too small or of the wrong sign.", "The onsets share the error of HSE06's gap. In our tests on 44 magnetic insulators of 3d metals, HSE06 missed the measured gap, mostly an edge of absorption, by 0.7 eV on average, and was usually too wide.", "Coordinates of k are in the reciprocal axes of the conventional cell.", "The remaining notes are on the crystal's structure and ground state.", "Without a U, the gap in r²SCAN+rVV10 of a compound with moments on an open d shell can be several times too narrow.", "r²SCAN+rVV10 can choose the wrong magnetic order, or give one to a crystal that really has none."], "values": {"refractive_index_at_long_wavelengths": 1.77, "electronic_permittivity": 3.13, "refractive_index_at_589_nm": 1.81, "refractive_index_at_589_nm_by_polarisation": {"at 31° from c": 1.67, "at 17° from b": 1.81, "at 45° from a": 1.94}, "birefringence_at_long_wavelengths": 0.25, "birefringence_at_589_nm": 0.277, "abbe_number": 26, "onset_of_direct_absorption_at_1_per_μm_eV": 4.14, "onset_above_band_gap_eV": 0.02, "onset_of_direct_absorption_at_10_per_μm_eV": 4.98, "direct_absorption_at_589_nm_per_μm": 0, "efficiency_of_an_ideal_solar_cell_0.5_μm_thick_by_direct_absorption_percent": 0.0}, "structure": {"cell": {"a": 6.955, "b": 9.358, "c": 10.19, "alpha": 111.49, "beta": 101.48, "gamma": 95.69}, "sites": [["N", "2i", 0.0016, 0.1838, 0.4177], ["H", "2i", 0.0716, 0.5538, 0.7683], ["H", "2i", 0.0812, 0.4015, 0.964], ["H", "2i", 0.153, 0.822, 0.295], ["H", "2i", 0.2358, 0.9101, 0.9687], ["H", "2i", 0.2664, 0.5684, 0.4039], ["H", "2i", 0.2599, 0.6719, 0.0256], ["H", "2i", 0.2996, 0.8112, 0.6255], ["H", "2i", 0.302, 0.188, 0.4823], ["H", "2i", 0.3112, 0.9131, 0.2486], ["H", "2i", 0.3655, 0.9664, 0.8755], ["H", "2i", 0.4595, 0.6485, 0.7192], ["Ni", "2i", 0.0153, 0.9852, 0.7824], ["C", "2i", 0.0509, 0.4483, 0.671], ["C", "2i", 0.1366, 0.6191, 0.4249], ["C", "2i", 0.1559, 0.7528, 0.549], ["C", "2i", 0.1655, 0.2134, 0.0972], ["C", "2i", 0.1803, 0.2458, 0.5121], ["C", "2i", 0.2121, 0.3757, 0.6424], ["C", "2i", 0.2201, 0.4518, 0.0474], ["C", "2i", 0.2957, 0.3632, 0.1221], ["C", "2i", 0.3206, 0.6006, 0.0808], ["C", "2i", 0.39, 0.182, 0.7991], ["C", "2i", 0.4111, 0.4318, 0.7469], ["C", "2i", 0.4808, 0.4214, 0.2238], ["C", "2i", 0.4949, 0.339, 0.8167], ["O", "2i", 0.0206, 0.1562, 0.9848], ["O", "2i", 0.2024, 0.1598, 0.1947], ["O", "2i", 0.2024, 0.1515, 0.7607], ["O", "2i", 0.2105, 0.9255, 0.3068], ["O", "2i", 0.2449, 0.8974, 0.8714], ["O", "2i", 0.4995, 0.0924, 0.8302]], "relaxed_in": "r²SCAN+rVV10", "starting_structure": "a measured one from the Crystallography Open Database"}, "ground_state": {"method": "r²SCAN+rVV10", "program": "dft", "energy_above_hull_meV_per_atom": 163, "magnetic_order": "antiferromagnetic"}, "notes_on_the_results": {"notes": ["Every transition is moved up by 1.50 eV, which makes the least direct gap 4.13 eV, as in HSE06. That is also its band gap, to within 0.02 eV.", "The transition across r²SCAN+rVV10's least direct gap, at a point near k = (0.01, 0.26, −0.26), is weak: its Kane energy 2|p|²/m is 0.02 eV, as a mean over polarisations. The first transition at that point whose mean Kane energy is 1 eV or more lies 1.95 eV higher.", "Some polarisation reaches 1 per μm at 4.13 eV, and at 4.24 eV all of them do, a spread of 0.11 eV. The first polarisation lies at 48° from a and the last at 36° from a, 74° apart.", "Up to 11 eV, the mean ε₂, smoothed by 0.1 eV, has peaks of 0.58 at 4.3 eV, 4.1 at 6.1 eV, 2.7 at 7.5 eV and 1.2 at 9.0 eV.", "The remaining notes are on the crystal's structure and ground state.", "Its volume ends 5% smaller than in the measured structure from which it began. The calculation leaves out thermal and zero-point expansion."]}, "run_times": {"this_property": ["HSE06 single point with band energies (64 atoms, 12 k-points, bands at 8 k-points, spin-polarised): 2.9 min on 16 vCPUs (AMD EPYC).", "r²SCAN+rVV10 single point with independent-particle optics (64 atoms, 80 k-points, 40-point k-mesh for the optics, 280 bands, k·p interpolation between the k-points, spin-polarised): 4.1 min on 16 vCPUs (AMD EPYC).", "r²SCAN+rVV10 single point with independent-particle optics (64 atoms, 80 k-points, 1 k-point for the optics, 98 empty bands, spin-polarised): 5.5 min on 16 vCPUs (AMD EPYC).", "Together these used 3.3 vCPU-hours."]}}